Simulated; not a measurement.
{"material": "amorphous SiO₂/largely crystalline HfO₂ with an oxide layer of 75% Ge and 25% B", "family": "dipole layers between amorphous silica and largely crystalline hafnia", "design": {"dopant": "Ge", "codopant": "B", "share": 25}, "added_cations_1e14_per_cm2": {"B": 1.81, "Ge": 5.44}, "method": "Learned potentials made this structure. NEP89 quenched the two films, and PET-MAD relaxed them, and then, with every mass set to 25 u, melted the middle of the stack at 5000 K, held it at 3200 K for 4.5 ps, cooled it to 1400 K in 9 ps and then to 100 K, and relaxed it. r²SCAN at 500 eV (PAW, Γ point, dipole correction) then relaxed it for up to 12 steps, towards 0.12 eV/Å. Atoms tagged 0 stayed where the potentials put them, and those tagged 2 moved as one body. The undoped stacks' and crystalline oxides' values were calculated beforehand in the DFT code, with the same PAW files. A threshold shift is the vacuum step of a blank, which is the same stack with a layer of HfO₂, less this stack's.", "check_against_measurements": "This method missed its check: for six elements, differences between mean shifts were 0.32 V off, where 0.25 was allowed and predicting no change gives 0.44. That supports a large change's direction, and not its size. The other quantities are unchecked. No measured shift was compared for B. No measured shift was compared for Ge.", "limits": "There is no silicon channel, gate metal or fixed charge, and the layer was put at the interface by hand. The potentials have no explicit long-range electrostatics. PET-MAD's energies favour large dipoles more than r²SCAN's do, so it probably exaggerates differences between layers. The slab's free faces can set its gap. The melt's height is fixed by an assumed volume for each oxide, which the added thickness mostly repeats.", "note": "This is one small glass. Its step scatters from glass to glass by 0.6 to 1.2 V, depending on the layer, so only the mean of many is a prediction. A state's shares are as the DFT code divides it among the atoms, and another division would give other shares.", "zero_of_the_shifts": "The blank only adds HfO₂ to HfO₂, which should shift nothing, yet its vacuum step lies 0.26 ± 0.05 V from that of the stack with no layer, for an unknown cause. So the zero of these shifts is unsure by about that much, and those from the blank were mostly more negative than the measured ones. This layer's mean shift is negative from the blank and positive from the stack with no layer, so the calculation doesn't show which way it moves a threshold.", "threshold_shift_of_all_cells_V": {"mean": -0.161, "standard_error": 0.087, "cells": 124, "mean_from_the_stack_with_no_layer": 0.099}, "r2SCAN": {"vacuum_step_hafnia_less_silica_eV": -1.774, "slab_gap_eV": 4.043, "highest_filled_state_shares": {"Si": 0.0, "O": 0.95, "Hf": 0.04, "Ge": 0.01, "B": 0.0}, "lowest_empty_state_shares": {"Si": 0.01, "O": 0.55, "Hf": 0.21, "Ge": 0.22, "B": 0.01}, "threshold_shift_V": 0.266, "largest_force_left_eV_per_angstrom": 0.083, "dopants": {"B": {"effective_coordination_number": 2.97, "oxygen_bond_angstrom": 1.366, "share_of_its_oxygens_on_Si": 0.33, "share_of_its_oxygens_on_Hf": 0.5}, "Ge": {"effective_coordination_number": 4.15, "oxygen_bond_angstrom": 1.783, "share_of_its_oxygens_on_Si": 0.12, "share_of_its_oxygens_on_Hf": 0.75}}, "Si_O_Si_bridges": 45, "oxygens_on_one_Si": 6, "O_O_bonds": 0}, "structure_from_the_learned_potentials": {"cell_angstrom": [10.5, 10.5, 29.0], "elements": "Si O O O O O O Si O Si O O Si O Si Si O O O O O O O Si O Si Si Si O Si O O Si O Si O O O Si Si O O O O O O Si Si O O O O O O Si Si O O O O O Si Si O O O O Si O Si O Si O Hf Hf O Hf Hf Hf O O Hf Hf O O Hf Hf O Hf O O O O O O O Hf O Hf Hf O O O Hf O O O O O O Hf O O Hf O O O Hf O O O Hf O O O Hf O Hf O O O O O O O Hf Hf O Hf Hf O O O O Ge O O O O Ge O O B O Ge O O O O Ge O Ge O O Ge O B", "tags": "00010101010100010110011010101001110000010110100111100011001011001011111012222121222122121121212221111221221122111111122222211221112121211221211111111111111111111111111", "positions_angstrom": [[4.192, 7.309, 6.252], [10.113, 2.678, 6.928], [5.676, 0.878, 5.13], [4.35, 4.628, 12.164], [7.445, 2.252, 6.635], [4.309, 7.382, 12.184], [2.158, 2.069, 6.406], [5.244, 8.608, 11.549], [2.629, 6.923, 6.024], [1.927, 2.12, 13.402], [1.363, 6.406, 8.352], [2.509, 5.916, 10.772], [7.486, 5.762, 8.586], [6.693, 7.176, 8.473], [5.198, 10.013, 5.949], [8.341, 0.338, 9.788], [8.448, 8.192, 6.385], [7.843, 5.835, 10.279], [9.108, 7.95, 11.862], [10.499, 6.681, 5.985], [5.989, 3.708, 5.262], [3.532, 3.02, 10.311], [0.32, 7.217, 10.313], [3.377, 1.341, 7.202], [0.921, 9.489, 11.232], [1.363, 6.176, 6.725], [0.46, 0.505, 11.45], [5.959, 2.256, 6.012], [5.31, 10.071, 12.28], [1.162, 3.162, 7.088], [6.44, 9.789, 6.97], [7.556, 6.248, 13.043], [1.128, 5.911, 9.929], [9.406, 0.429, 11.01], [8.837, 1.728, 7.232], [5.156, 6.067, 5.892], [8.263, 9.516, 8.788], [6.666, 4.734, 7.632], [5.213, 7.354, 9.09], [0.027, 4.248, 12.274], [4.788, 8.552, 5.346], [5.669, 2.326, 11.765], [4.94, 6.029, 9.985], [4.737, 2.256, 7.112], [6.932, 0.467, 10.538], [1.644, 3.34, 8.644], [6.424, 5.077, 6.038], [6.325, 0.857, 11.985], [7.42, 1.102, 13.168], [9.584, 8.983, 19.065], [3.373, 2.038, 12.68], [8.926, 6.031, 7.903], [8.643, 1.626, 8.84], [3.774, 10.405, 6.618], [4.235, 3.041, 11.768], [7.868, 6.92, 11.569], [4.245, 7.67, 7.849], [7.83, 5.786, 5.537], [4.829, 8.677, 9.982], [1.404, 4.589, 6.401], [1.021, 7.668, 12.95], [0.201, 8.098, 11.622], [8.938, 6.659, 6.392], [8.978, 0.225, 6.62], [0.882, 0.94, 12.951], [2.813, 1.052, 8.699], [0.276, 4.662, 10.682], [2.302, 2.254, 9.631], [1.17, 1.631, 10.555], [4.012, 5.99, 11.335], [6.723, 8.019, 11.401], [8.029, 9.513, 7.178], [4.376, 9.576, 20.184], [9.516, 1.428, 23.444], [4.268, 9.261, 22.342], [0.77, 7.822, 23.867], [6.017, 1.426, 23.444], [9.262, 5.452, 19.769], [9.516, 6.677, 23.442], [9.686, 3.271, 17.315], [2.518, 8.145, 22.05], [7.766, 9.264, 22.346], [2.518, 6.674, 23.44], [7.831, 6.858, 20.094], [0.764, 5.382, 23.809], [0.767, 4.011, 22.341], [9.369, 0.509, 19.7], [7.762, 5.384, 23.816], [2.81, 0.655, 16.237], [9.576, 1.42, 14.877], [7.768, 2.576, 23.87], [0.744, 1.531, 19.678], [6.018, 2.897, 22.054], [4.359, 1.655, 20.214], [7.768, 7.826, 23.87], [4.267, 7.823, 23.868], [7.766, 4.014, 22.344], [0.232, 7.861, 16.935], [7.64, 8.252, 18.62], [6.126, 0.616, 19.723], [7.814, 1.591, 20.099], [2.517, 2.894, 22.049], [4.265, 2.573, 23.868], [4.269, 8.308, 18.615], [7.762, 0.135, 23.818], [9.505, 0.175, 21.859], [0.501, 6.742, 19.766], [8.387, 8.389, 16.813], [0.77, 2.573, 23.868], [2.513, 0.17, 21.858], [2.648, 0.561, 19.751], [7.52, 9.599, 20.119], [6.002, 9.5, 17.81], [7.519, 4.367, 16.845], [4.104, 6.752, 19.934], [4.677, 0.153, 15.604], [2.138, 4.778, 18.015], [0.768, 9.261, 22.342], [9.516, 8.149, 22.054], [6.012, 0.174, 21.858], [0.764, 0.132, 23.811], [4.267, 4.012, 22.341], [2.514, 5.42, 21.857], [7.671, 4.316, 20.225], [4.234, 4.248, 20.058], [6.018, 6.674, 23.443], [6.011, 5.423, 21.856], [6.007, 5.622, 19.75], [0.652, 4.225, 20.081], [0.933, 1.374, 17.048], [4.268, 0.132, 23.814], [5.967, 7.109, 18.393], [6.018, 8.147, 22.055], [5.776, 1.814, 18.132], [9.505, 5.424, 21.857], [2.352, 5.741, 19.685], [1.068, 3.12, 18.311], [9.517, 2.898, 22.054], [2.517, 1.425, 23.441], [2.171, 7.754, 16.05], [4.267, 5.381, 23.813], [1.998, 9.551, 15.444], [5.828, 4.346, 18.088], [1.282, 9.429, 20.084], [9.738, 1.605, 16.592], [2.282, 2.058, 14.949], [4.198, 8.013, 16.45], [1.335, 3.516, 12.858], [9.323, 7.3, 15.02], [7.576, 7.012, 14.638], [2.3, 7.562, 18.238], [8.854, 0.667, 17.732], [0.843, 6.516, 13.664], [7.658, 3.232, 15.198], [5.508, 9.209, 16.021], [1.619, 6.373, 14.781], [3.068, 10.089, 18.049], [10.453, 5.589, 13.174], [3.016, 2.291, 18.177], [0.66, 8.257, 18.867], [6.517, 8.463, 14.784], [4.62, 2.94, 18.821], [9.214, 3.301, 12.603], [8.669, 5.624, 17.883], [8.42, 2.353, 13.898], [6.947, 5.842, 15.742], [9.479, 7.858, 16.268]]}, "structure_after_r2SCAN": {"cell_angstrom": [10.5, 10.5, 29.0], "elements": "Si O O O O O O Si O Si O O Si O Si Si O O O O O O O Si O Si Si Si O Si O O Si O Si O O O Si Si O O O O O O Si Si O O O O O O Si Si O O O O O Si Si O O O O Si O Si O Si O Hf Hf O Hf Hf Hf O O Hf Hf O O Hf Hf O Hf O O O O O O O Hf O Hf Hf O O O Hf O O O O O O Hf O O Hf O O O Hf O O O Hf O O O Hf O Hf O O O O O O O Hf Hf O Hf Hf O O O O Ge O O O O Ge O O B O Ge O O O O Ge O Ge O O Ge O B", "tags": "00010101010100010110011010101001110000010110100111100011001011001011111012222121222122121121212221111221221122111111122222211221112121211221211111111111111111111111111", "positions_angstrom": [[4.192, 7.309, 6.252], [10.113, 2.678, 6.928], [5.676, 0.878, 5.13], [4.291, 4.638, 12.171], [7.445, 2.252, 6.635], [4.205, 7.37, 12.143], [2.158, 2.069, 6.406], [5.146, 8.585, 11.52], [2.629, 6.923, 6.024], [1.822, 2.089, 13.452], [1.363, 6.406, 8.352], [2.435, 5.863, 10.758], [7.486, 5.762, 8.586], [6.693, 7.176, 8.473], [5.198, 10.013, 5.949], [8.278, 0.339, 9.77], [8.448, 8.192, 6.385], [7.775, 5.777, 10.257], [8.988, 7.844, 11.883], [10.499, 6.681, 5.985], [5.989, 3.708, 5.262], [3.316, 2.968, 10.462], [0.197, 7.116, 10.301], [3.377, 1.341, 7.202], [0.796, 9.379, 11.297], [1.363, 6.176, 6.725], [0.362, 0.413, 11.432], [5.959, 2.256, 6.012], [5.14, 10.068, 12.186], [1.162, 3.162, 7.088], [6.44, 9.789, 6.97], [7.3, 6.087, 12.912], [1.066, 5.851, 9.897], [9.294, 0.361, 11.034], [8.837, 1.728, 7.232], [5.156, 6.067, 5.892], [8.263, 9.516, 8.788], [6.666, 4.734, 7.632], [5.213, 7.354, 9.09], [-0.112, 4.097, 12.156], [4.788, 8.552, 5.346], [5.539, 2.304, 11.69], [4.89, 6.026, 9.972], [4.737, 2.256, 7.112], [6.818, 0.474, 10.422], [1.644, 3.34, 8.644], [6.424, 5.077, 6.038], [6.163, 0.819, 11.855], [7.249, 0.96, 13.042], [9.14, 8.345, 18.957], [3.347, 2.13, 12.906], [8.926, 6.031, 7.903], [8.643, 1.626, 8.84], [3.774, 10.405, 6.618], [4.127, 3.047, 11.846], [7.739, 6.856, 11.534], [4.245, 7.67, 7.849], [7.83, 5.786, 5.537], [4.78, 8.672, 9.951], [1.404, 4.589, 6.401], [0.882, 7.434, 12.92], [0.072, 7.978, 11.623], [8.938, 6.659, 6.392], [8.978, 0.225, 6.62], [0.855, 0.894, 12.892], [2.813, 1.052, 8.699], [0.222, 4.554, 10.597], [2.2, 2.199, 9.634], [1.03, 1.485, 10.439], [3.939, 5.972, 11.304], [6.638, 8.013, 11.39], [8.029, 9.513, 7.178], [3.9, 8.882, 19.996], [9.062, 0.716, 23.252], [3.815, 8.549, 22.15], [0.316, 7.11, 23.675], [5.563, 0.714, 23.252], [8.809, 4.734, 19.581], [9.062, 5.965, 23.25], [9.312, 2.792, 17.304], [2.064, 7.433, 21.858], [7.312, 8.552, 22.154], [2.064, 5.962, 23.248], [7.378, 6.139, 19.996], [0.31, 4.67, 23.617], [0.314, 3.299, 22.149], [8.945, -0.142, 19.515], [7.308, 4.672, 23.624], [2.442, 0.282, 16.115], [9.316, 1.173, 14.742], [7.314, 1.864, 23.678], [0.33, 0.87, 19.521], [5.564, 2.185, 21.862], [3.917, 0.954, 20.037], [7.315, 7.114, 23.678], [3.813, 7.11, 23.676], [7.312, 3.302, 22.152], [-0.127, 7.601, 16.772], [7.243, 7.517, 18.489], [5.69, -0.094, 19.544], [7.368, 0.876, 19.947], [2.064, 2.182, 21.857], [3.811, 1.861, 23.676], [3.848, 7.647, 18.43], [7.309, -0.577, 23.626], [9.052, -0.537, 21.667], [0.019, 6.089, 19.494], [7.971, 7.906, 16.695], [0.316, 1.861, 23.676], [2.059, -0.542, 21.666], [2.212, -0.124, 19.57], [7.054, 8.87, 19.968], [5.612, 8.911, 17.72], [7.024, 4.106, 16.595], [3.669, 6.078, 19.752], [4.328, -0.208, 15.563], [1.795, 4.113, 17.913], [0.314, 8.549, 22.15], [9.062, 7.437, 21.862], [5.559, -0.538, 21.666], [0.31, -0.58, 23.619], [3.813, 3.3, 22.149], [2.06, 4.708, 21.665], [7.232, 3.606, 20.004], [3.86, 3.549, 19.896], [5.564, 5.962, 23.251], [5.558, 4.711, 21.664], [5.559, 4.958, 19.575], [0.217, 3.588, 19.935], [0.517, 0.838, 16.883], [3.814, -0.581, 23.622], [5.529, 6.463, 18.226], [5.564, 7.435, 21.863], [5.396, 1.184, 17.998], [9.051, 4.712, 21.665], [1.889, 5.141, 19.524], [0.679, 2.502, 18.19], [9.063, 2.186, 21.862], [2.064, 0.713, 23.249], [1.831, 7.474, 15.898], [3.813, 4.668, 23.621], [1.665, 9.231, 15.196], [5.406, 3.771, 17.85], [0.877, 8.741, 19.894], [9.332, 1.162, 16.471], [2.015, 1.895, 15.02], [3.86, 7.567, 16.245], [1.199, 3.453, 12.848], [9.007, 7.112, 14.83], [7.249, 6.821, 14.506], [1.893, 6.922, 18.043], [8.481, 0.125, 17.541], [0.579, 6.275, 13.58], [7.45, 3.07, 14.973], [5.139, 8.831, 15.931], [1.28, 6.027, 14.722], [2.595, 9.448, 17.825], [10.149, 5.427, 13.035], [2.623, 1.632, 18.003], [0.222, 7.642, 18.653], [6.19, 8.257, 14.644], [4.219, 2.266, 18.668], [9.116, 3.083, 12.443], [8.171, 5.271, 17.732], [8.275, 2.181, 13.727], [6.524, 5.627, 15.539], [9.118, 7.566, 16.116]]}, "run_times": ["melt and quench of 2 cells with the learned potential PET-MAD, 64 runs (167 atoms): 2,628 to 5,734 s each on 4 vCPUs (AMD EPYC, Intel Xeon).", "r²SCAN relaxation, 127 runs (167 atoms): 89 to 947 s each on 16 vCPUs (AMD EPYC, Intel Xeon).", "HSE06 single point, 4 runs (167 atoms): 550 to 1,149 s each on 16 vCPUs (AMD EPYC, Intel Xeon)."]}